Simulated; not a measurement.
{"formula": "La3Ni2O7", "space_group": "Cmcm", "property": "thermal expansion", "method": {"name": "the quasi-harmonic approximation to first order (Grüneisen's relation), by finite displacements in r²SCAN+U", "program": "The DFT code for the forces and stresses, with our own scripts for the phonons and their sums", "known_error": "In our test of r²SCAN on 24 metals, mostly elements, which left out unsettled results, the mean coefficient near 300 K was typically 10% from the measured one, and nine in ten were within 27%."}, "notes": ["Wavevectors q are in the reciprocal axes of the conventional cell.", "The remaining notes are on the crystal's structure and ground state.", "r²SCAN+U can choose the wrong magnetic order, or give one to a crystal that really has none."], "caution": "Some of these results are doubtful; see the notes after them.", "structure": {"cell": {"a": 20.244, "b": 5.532, "c": 5.431}, "sites": [["La", "4c", 0, 0.2513, 0.25], ["La", "8g", 0.1796, 0.239, 0.25], ["Ni", "8g", 0.0973, 0.748, 0.25], ["O", "4c", 0, 0.6855, 0.25], ["O", "8e", 0.0871, 0, 0], ["O", "8e", 0.3915, 0, 0], ["O", "8g", 0.2038, 0.7969, 0.25]], "relaxed_in": "r²SCAN+U (U = 2.4 eV on Ni)", "starting_structure": "a measured one from the Crystallography Open Database"}, "values": {"mean_linear_expansion_at_300_K_1e-6_per_K": null}, "ground_state": {"method": "r²SCAN+U", "program": "dft", "energy_above_hull_meV_per_atom": 5, "magnetic_order": "ferromagnetic", "kind_of_order_is_decided_in_this_method": false}, "notes_on_the_results": {"notes": ["The expansion isn't settled, since its wavevectors have to be checked by a finer set, which would probably take longer than a run is given here. Also, at the wavevectors that were sampled some modes change so steeply with strain that by 300 K the terms which this first-order theory leaves out are large. The mode most at fault lies at 34 cm⁻¹, with 79% of its kinetic energy on La, and has a Grüneisen parameter of 17.6. Taken at face value it gives a mean linear coefficient of 15.1 × 10⁻⁶/K. The numbers that follow may be far off, and aren't counted as results. The phonons are frozen waves at 4 special wavevectors, in supercells of up to 48 atoms, with the crystal pulled and pushed by up to 0.8%. The wavevectors were chosen from the lattice alone, since none of the learned potentials could guide the choice.", "At 300 K the mean linear coefficient is 15.1 × 10⁻⁶/K: −102 along a, −219 along b and 367 along c. The mean coefficient is 10.0 at 100 K and 13.5 at 200 K. By 400 K its length along an axis has changed by over 1.7%, beyond which this first-order theory isn't trusted. At face value, and if the crystal stays solid, it gives 15.8 at 400 K, 16.2 at 500 K, 16.6 at 700 K, 16.9 at 1000 K, 17.0 at 1300 K and an average of 16.4 from 300 to 1000 K, which isn't counted as a result. The modes and the stiffness are kept as at 0 K, so above 300 K a real crystal's coefficient usually rises further than these do.", "At 300 K the coefficient is the mean Grüneisen parameter, 2.45, times the heat capacity, 2.76 J/(K cm³), over three times the bulk modulus, 149.0 GPa by Reuss's bound, all at the volume that zero-point motion gives at 0 K. The first two multiply to the thermal pressure coefficient, by which the pressure rises at fixed volume: 6.74 MPa/K. The full quasi-harmonic approximation, which lets the crystal soften as it swells, runs away by 300 K. Here the full approximation takes each frequency as a straight line in the strain. In our test on seven cubic crystals, a fifth to a third of its rise over the first-order value came from that simplification.", "The lowest third of the modes, at 115 cm⁻¹ on average and with 65% of their kinetic energy on La, have a Grüneisen parameter of 4.00, and add 9.4 × 10⁻⁶/K to the mean coefficient. For the middle third (260 cm⁻¹, 64% on O) those are 1.40 and 3.0, and for the highest (449 cm⁻¹, 86% on O) 1.58 and 2.6. Each parameter may be off by 0.4 or more. The electrons add 0.1 × 10⁻⁶/K to the mean coefficient. Modes with a negative Grüneisen parameter cancel under 1% of what the rest adds.", "If the cell were held, the thermal pressure would grow by −6.89 along a, −21.64 along b and 56.21 along c, in MPa/K. The compliances that turn that into strain, at the volume of 0 K, are S₁₁ = 6.59, S₂₂ = 6.67, S₃₃ = 5.65, S₁₂ = −2.49, S₁₃ = −1.97 and S₂₃ = −1.64 per TPa.", "Zero-point motion changes the static crystal's volume by +0.73%, and warming to 300 K by a further +0.99%, which makes 12.89 Å³ per atom. The bulk modulus, 153.7 GPa in the static crystal, changes far more steeply with that than a crystal's usually does. So the 102.2 GPa that it comes to when warm isn't counted as a result, and the coefficients, which are divided by it, are less sure. The heat capacity at 300 K is 21.2 J/(K·mol of atoms) at constant volume, and 21.9 at constant pressure. Of each, 0.1 is the electrons'.", "The calculated modes' frequencies follow, in cm⁻¹ at the volume of 0 K, with each one's Grüneisen parameter under an even pressure in brackets. At the zone-boundary point q = (1, 0, 0), which stands for 25.0% of the zone: 2 (132), 28 (21), 41 (5.66), 46 (3.69), 50 (0.65), 56 (5.68), 83 (2.77), 89 (2.97), 93 (2.46), 95 (0.87), 102 (4.58), 103 (4.11), 107 (4.33), 119 (4.44), 132 (1.26), 136 (1.06), 138 (1.98), 144 (1.03), 144 (0.39), 145 (2.58), 148 (1.77), 152 (2.93), 161 (2.33), 167 (1.24), 173 (1.61), 186 (1.32), 197 (1.67), 198 (2.49), 206 (2.09), 206 (0.84), 214 (1.44), 216 (1.06), 220 (−0.25), 232 (1.34), 247 (2.18), 249 (1.16), 251 (1.44), 275 (0.87), 284 (0.79), 284 (2.11), 285 (1.52), 291 (0.74), 307 (0.99), 313 (1.03), 319 (1.50), 328 (1.01), 333 (1.03), 334 (1.10), 339 (1.52), 344 (0.05), 345 (1.22), 347 (0.99), 354 (1.96), 355 (1.44), 357 (1.48), 370 (0.80), 375 (1.68), 394 (0.59), 420 (1.89), 433 (2.95), 435 (1.64), 447 (3.00), 453 (1.42), 454 (1.72), 472 (1.13), 496 (1.55), 499 (1.86), 543 (1.99), 592 (2.47), 593 (2.46), 602 (2.29), 604 (2.27). At q = (1/2, 1/2, 0), which stands for 25.0% of the zone: 60 (2.61), 64 (4.93), 68 (3.35), 69 (8.74), 73 (0.88), 80 (2.13), 82 (4.86), 90 (2.32), 90 (3.63), 91 (3.71), 96 (3.24), 101 (1.65), 115 (1.41), 118 (2.48), 127 (1.62), 129 (1.95), 130 (2.72), 134 (2.42), 150 (1.74), 155 (3.08), 157 (2.58), 166 (1.20), 174 (2.89), 178 (2.02), 181 (1.48), 183 (1.67), 189 (1.82), 197 (1.49), 201 (2.11), 214 (2.05), 239 (1.78), 239 (1.26), 244 (1.24), 246 (1.43), 253 (1.79), 257 (1.30), 264 (1.97), 268 (1.01), 281 (1.34), 282 (2.40), 291 (1.13), 293 (0.94), 303 (1.26), 304 (0.90), 310 (1.11), 311 (0.48), 314 (0.89), 315 (0.91), 322 (1.20), 331 (1.00), 333 (1.19), 339 (0.67), 349 (1.18), 354 (1.96), 358 (1.47), 360 (1.77), 432 (0.89), 442 (0.69), 453 (1.15), 459 (1.00), 473 (1.02), 476 (0.89), 488 (1.96), 496 (2.03), 533 (2.78), 536 (2.74), 2 × 548 (2.47), 559 (2.34), 560 (2.22), 569 (2.08), 572 (2.13). At q = (1, 0, 1/2), which stands for 25.0% of the zone: 2 × 80 (2.81), 2 × 87 (1.87), 2 × 88 (3.30), 2 × 98 (1.98), 2 × 103 (1.93), 2 × 108 (2.77), 2 × 115 (1.85), 2 × 135 (1.19), 2 × 145 (2.13), 2 × 155 (2.67), 2 × 178 (2.11), 2 × 198 (1.31), 2 × 202 (1.69), 2 × 204 (2.09), 2 × 219 (0.97), 2 × 226 (0.44), 2 × 245 (1.03), 2 × 254 (1.63), 2 × 270 (1.69), 2 × 282 (1.49), 2 × 295 (1.11), 2 × 296 (1.28), 2 × 311 (1.07), 2 × 316 (1.45), 2 × 338 (0.48), 2 × 338 (0.89), 2 × 357 (1.90), 2 × 364 (0.75), 2 × 422 (0.98), 2 × 454 (1.18), 2 × 459 (1.02), 2 × 489 (2.13), 2 × 543 (2.62), 2 × 544 (2.60), 2 × 555 (2.40), 2 × 560 (2.37). At q = (1/2, 1/2, 1/2), which stands for 25.0% of the zone: 2 × 55 (2.61), 2 × 81 (1.44), 2 × 83 (1.94), 2 × 89 (2.74), 2 × 102 (1.02), 2 × 113 (2.25), 2 × 120 (1.91), 2 × 135 (1.96), 2 × 142 (1.89), 2 × 162 (2.23), 2 × 175 (1.74), 2 × 184 (1.72), 2 × 197 (1.27), 2 × 223 (0.82), 2 × 227 (1.72), 2 × 251 (2.05), 2 × 256 (2.48), 2 × 274 (1.58), 2 × 279 (1.53), 2 × 285 (1.49), 2 × 289 (1.61), 2 × 296 (1.42), 2 × 312 (1.55), 2 × 314 (1.49), 2 × 330 (0.81), 2 × 337 (1.08), 2 × 354 (1.43), 2 × 362 (1.47), 2 × 426 (2.11), 2 × 440 (2.17), 2 × 454 (1.14), 2 × 469 (1.27), 2 × 475 (1.15), 2 × 510 (2.13), 2 × 593 (2.43), 2 × 595 (2.41).", "In DFT the crystal has no imaginary mode at the wavevectors that were calculated for these numbers, at the volume that it has at rest. The electrons are smeared by 0.25 eV, which can hide an instability that comes from states near the Fermi level. But in the learned potential PET-OMat, which relaxes the structure in place of DFT, the crystal has modes that are very soft or change very steeply with strain. If it has a very soft mode after all, so few wavevectors miss what that adds. In a metal the axes are much less sure than their mean. Left out are defects, melting and other changes of phase, and any anharmonicity beyond the modes' shift with strain. The spins are held in their order of 0 K at every temperature, so the change of volume as that order is lost, as in Invar, is left out too, as is their heat capacity. Heat's excitation of an ion's low-lying d or f levels isn't calculated, so where such levels are unequally filled the axes can be far off.", "Its harmonic spectrum, by frozen waves, leaves it unsettled whether any mode is imaginary. The lowest came out at 4i cm⁻¹ at the zone-boundary point q = (1, 0, 0).", "The remaining notes are on the crystal's structure and ground state.", "The magnetic order is undecided, since the lowest states are too close to rank with confidence.", "The ground state's Fermi level lies about 1.4 eV below a gap of about 0.6 eV, with 2 holes between them for every 24 atoms.", "The crystal comes out as a metal with its U, which suits insulators: a U favours moments, and an order of charges or orbitals that would open a gap can be missed."]}, "run_times": {"this_property": ["The learned potential PET-OMat, relaxation, and quasi-harmonic phonons in supercells (24-atom unit cell): 6.4 min on 4 vCPUs (AMD EPYC).", "r²SCAN+U single point, 408 runs (spin-polarised): from 18 s (24 atoms, 128 k-points) to 7.0 min (48 atoms, 54 k-points) on 16 vCPUs, summing to 15 h.", "Together these used 242 vCPU-hours."]}}